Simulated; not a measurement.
{"formula": "Sr2MgPt2Sn3", "space_group": "Cm", "property": "orbital make-up of the electronic states", "method": {"name": "r²SCAN, with Löwdin's projections of the states", "program": "our DFT code", "known_error": "In our tests on 61 crystals, our DFT code and VASP agreed within 0.05 eV on a centre and 1 point on a share nine times in ten, but another choice of orbitals often changes a share by 10 to 60% of itself, and typically moves a centre by 0.1 eV, or by 0.3 for an early metal's d and 0.7 for a metal's p."}, "notes": ["Our DFT code projects the states on free atoms' orbitals, made orthogonal by Löwdin's method, and our own script averages over energy, so counts and shares are approximate.", "A shell's centre is the mean energy of the middle 80% of its filled states, over all its element's atoms, and its marks are the means around their 10% and 90% points. Its count includes its share of the bonds, so a formally empty shell has one too.", "Energies are from the Fermi level, and states are counted down to −12 eV, or −17 for Sn 5s and Sn 5p. A shell may have gaps between its marks, so its centre is a mean and needn't be a level. Weight in a distant band can pull a mark far out, and the centre too.", "Densities of states are of both spins, and are converged to about 5%, except beside narrow peaks and in dips. Those at the Fermi level are averaged over about 0.1 eV, so beside a steep edge they take in its tail.", "The rest of the states lies in shells that aren't named, such as most elements' outer s, or in no orbital, as between the atoms. Most metals' empty p shells aren't projected on, so their neighbours' counts and shares take in part of that weight.", "The empty d shell of Sr is projected on for the shares, and not for the counts.", "The d shell of Sr is wide enough to take in part of the neighbours' states, so its weight at the Fermi level can be too high.", "These states are calculated without spin–orbit coupling, which would split Pt 5d and Sn 5p."], "values": {"filled_shells": {"Pt 5d": {"electrons_per_atom": 9.2, "centre_eV": -3.48, "lower_mark_eV": -4.7, "upper_mark_eV": -2.1}, "Sn 5s": {"electrons_per_atom": 1.6, "centre_eV": -7.47, "lower_mark_eV": -9.7, "upper_mark_eV": -2.4}, "Sn 5p": {"electrons_per_atom": 3.2, "centre_eV": -2.88, "lower_mark_eV": -6.0, "upper_mark_eV": -0.6}}, "states_at_the_fermi_level_per_eV_per_atom": 0.36, "mean_states_per_eV_per_atom_in_ranges_from_the_fermi_level": {"−1.5 to 0 eV": 0.47, "−0.3 to 0 eV": 0.39, "0 to 0.3 eV": 0.32, "0 to 1.5 eV": 0.31}, "shares_at_the_fermi_level_percent": {"Sn 5p": 39, "Sr 4d": 28, "Pt 5d": 11, "Sn 5s": 4, "the rest": 17}, "states_at_the_fermi_level_per_eV_per_atom_of_its_element": {"Sr 4d": 0.41, "Pt 5d": 0.17, "Sn 5s": 0.039, "Sn 5p": 0.38}}, "structure": {"cell": {"a": 11.552, "b": 4.448, "c": 7.654, "beta": 91.08}, "sites": [["Sr", "2a", 0, 0, 0], ["Sr", "2a", 0.1211, 0, 0.4959], ["Mg", "2a", 0.3892, 0, 0.3033], ["Pt", "2a", 0.2789, 0, 0.9876], ["Pt", "2a", 0.847, 0, 0.5009], ["Sn", "2a", 0.4131, 0, 0.6918], ["Sn", "2a", 0.7109, 0, 0.7961], ["Sn", "2a", 0.7157, 0, 0.1948]], "relaxed_in": "r²SCAN", "starting_structure": "a calculated one from the Open Quantum Materials Database"}, "ground_state": {"method": "r²SCAN", "program": "our DFT code", "energy_above_hull_meV_per_atom": 24, "magnetic_order": "none"}, "notes_on_the_results": {"notes": ["Within 1.5 eV of the Fermi level the density of states, per eV and atom and averaged over about 0.1 eV, is highest (0.63) at −1.35 eV. Within 1.5 eV of the Fermi level it is lowest (0.23) at +0.50 eV."]}, "run_times": {"this_property": ["Our DFT code, r²SCAN single point with density of states, 2 runs (8 atoms, 405 k-points, 2,304-point k-mesh for the density of states): 83 to 84 s each on 16 vCPUs (AMD EPYC).", "Of these, the runs added for the analysis of the shells (methods run: r²SCAN) used 22 vCPU-minutes.", "Of these, the runs added for the analysis of the Fermi level (methods run: r²SCAN) used 22 vCPU-minutes.", "A calculation may also rest on runs that weren't added for it."]}}